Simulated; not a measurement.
{"formula": "Ag3FePd3O8", "space_group": "C2/m", "property": "magnetic ground state among collinear orders", "method": {"name": "r²SCAN+U (U = 2.5 eV on Fe)", "program": "dft", "known_error": "On oxides and halides with a U in our tests, it told rightly whether a magnet has a net moment or is an antiferromagnet in 158 of 184, missed measured ordered moments by 0.3 μB on average, and gave an order to 10 of 11 that really have none. Its competing phases and elements may have used any of our builds. Put on one zero, their energies agreed within 0.13 meV per atom in nine of ten, but about one magnetic run in fifty ended in another state."}, "notes": ["The moments are spins alone, and a site's is that within a sphere whose radius is about 0.4 of its atom's shortest bond.", "A label such as Pd1 counts that element's sites, in the structure's order."], "caution": "Some of these results are doubtful; see the notes after them.", "structure": {"cell": {"a": 10.705, "b": 6.158, "c": 7.156, "beta": 118.77}, "sites": [["Ag", "2a", 0, 0, 0], ["Ag", "4e", 0.25, 0.25, 0], ["Fe", "2d", 0, 0.5, 0.5], ["Pd", "2c", 0, 0, 0.5], ["Pd", "4f", 0.25, 0.25, 0.5], ["O", "4i", 0.1202, 0, 0.3227], ["O", "4i", 0.3828, 0, 0.653], ["O", "8j", 0.1366, 0.2487, 0.6636]], "relaxed_in": "r²SCAN+U (U = 2.5 eV on Fe)", "starting_structure": "a calculated one from the Alexandria database"}, "values": {"magnetic_order": "antiferromagnetic", "kind_of_order_is_decided_in_this_method": false, "net_moment_μB_per_formula_unit": 0.0, "site_moments_μB": {"Fe": [3.96, -3.96], "Pd1": [0.57, -0.57], "Pd2": [0.22, -0.22], "O1": [0.18, -0.18], "O2": [0.12, -0.12], "O3": [0.06, -0.06]}, "list_of_orders": [{"order": "the ground state's order (spins opposed in none of the Fe–Fe pairs at 6.19 Å and all at 7.19 Å)", "energy_meV_per_magnetic_atom": -5.5}, {"order": "parallel spins on Fe with Pd1 opposed", "energy_meV_per_magnetic_atom": 0}, {"order": "spins opposed in all of the Fe–Fe pairs at 6.19 Å and all at 7.19 Å (0.6 μB on only 1/3 of the Pd)", "energy_meV_per_magnetic_atom": 7.6}, {"order": "parallel spins", "energy_meV_per_magnetic_atom": 11.5}]}, "ground_state": {"method": "r²SCAN+U", "program": "dft", "energy_above_hull_meV_per_atom": 90}, "notes_on_the_results": {"notes": ["A second start reached a lower form with another magnetic state, so the kind of order isn't decided.", "By their coarse meshes of k-points, the list's energies can be several meV off.", "Started from a learned potential's guess instead, DFT relaxes the crystal into another form, with space group C2/m and 13.91 Å³ per atom, which is 3 meV per atom lower. That form is ferrimagnetic, with moments of up to 3.99 μB within atomic spheres.", "Spins are opposed in all of the Fe–Pd1 pairs at 3.08 Å.", "This is the lowest state found from 16 collinear starts. The list's distances and energies, per magnetic atom, are from rougher runs with fewer k-points, on the structure relaxed from parallel spins. With the two compared states relaxed and with the full k-points, this state lies 6.8 meV per magnetic atom below the state whose large Fe spins are parallel. The list leaves out further states, from +25 up. The atoms that count as magnetic here are all of the Fe and 1/3 of the Pd.", "The electrons with a U may settle in several states, and this is the lowest that a search found in this cell.", "The crystal comes out as a metal with its U, which suits insulators: a U favours moments, and an order of charges or orbitals that would open a gap can be missed."]}}